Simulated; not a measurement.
{"series": "the passivants of one O vacancy (at O223, a vacancy of O) in a stack of orthorhombic Hf₀.₅Zr₀.₅O₂(100) on amorphous SiO₂, by the passivant", "what_changes": "the passivant", "about": "These values are gathered from the members' own records, and the series may have further members that aren't given here. A pair of members is compared in the methods that have both. The methods disagree on it if two put it in opposite orders, each by more than any stated margin, and it's otherwise too close to tell if one is within that margin. Signs are counted likewise. A percentage is null where the mean size is within the margin. Agreement between methods doesn't show that they're right.", "quantities": [{"quantity": "the binding energy against the free atoms or radicals, in eV, with the Fermi level at mid-gap in orthorhombic Hf₀.₅Zr₀.₅O₂", "methods_and_checks": ["Plane-wave PAW DFT, with waves that fade out about a cutoff of 510 eV and end at 561, the one k-point (¼, ¼, ¼) and 0.01 eV of Gaussian smearing. The meta-GGA r²SCAN and the screened hybrid HSE06 each relaxed all the atoms, at a fixed lattice. The learned potential PET-MAD proposed the forms. Each defect is in its lowest held charge, and a group such as OH is whole unless a note says otherwise. A layer's band edges are calculated apart, in the same functional on a k-mesh, and lined up by the potential at its inner atoms. They are the bulk material's, and lack a thin layer's confinement, though a monolayer's are those of the lone sheet. A crystal's have r²SCAN's shift from spin–orbit coupling, which nothing else has, and a glass's lie in the tails of its bands. Against 10 measured activation energies of H₂'s reaction with dangling bonds and of the H's loss, with zero-point terms, HSE06 was 0.35 eV off on average (16% of their size). That missed our marks, but beat predicting no change between like cases. The others' mean misses were: HISS 0.36 eV (17%), r²SCAN 0.39 eV (18%). At the Si and Ge of a channel, its barriers counted from H₂ in the gas were on average 0.33 eV too low (21%), and its energies to free an H atom 0.48 eV too high (18%). Some of the measured barriers count from H₂ dissolved in the oxide, which could move that first error by 0.1 eV (6%) either way. Those are all in Si, SiGe, SiC or SiO₂, and no other material's, passivant's or step's energy was checked. r²SCAN's anharmonic X–H stretches were on average 2.6% from 12 measured ones, some of them on free surfaces. That failed our check, as it did no better between like cases than predicting no change. Against 10 measured levels of dangling bonds at Si and SiC under SiO₂, HSE06 was 0.58 eV off on average (28% of the gap). That failed our check, as it did no better between like cases than predicting no change. On Si its +1/0 levels were on average 0.31 eV too low (28%), and its 0/−1 levels 0.13 eV too high (12%). On SiC those of a C adatom over a second-layer C, which may not be the measured centre, were 2.01 eV too high (62%). Against 46 measured levels of main-group defects in bulk crystals, placed in the middle of such stacks' channels, HSE06 gave a value for 43, and was 0.13 eV off on average (7% of the gap). That missed our marks, but beat predicting no change between like cases. Against 24 measured levels of transition metals placed likewise, HSE06 was 0.18 eV off on average (13% of the gap). That passed our check. Against 9 measured levels in insulators, which are less surely assigned, HSE06 gave a value for 7, and was 0.54 eV off on average (8% of the insulator's calculated gap), mostly too low. That missed our marks, but beat predicting no change between like cases. Against 36 measured valence offsets at insulators, HSE06 was 0.73 eV off on average (36% of their size), mostly too low. That missed our marks, but beat predicting no change between like cases. HSE06's isotropic hyperfine couplings were a median of 22% from 9 measured ones. That missed our marks, but beat predicting no change between like cases."], "members": [{"member": "F", "note": "At mid-gap HSE06 has the charge +2 when bare, and +1 with the passivant. In HSE06's charge +1 the passivated vacancy has moved or spread, by the test that the bare one has. Such a charge's energies and levels include that rearrangement. Bare: In HSE06's charge +2 and +1 every held start rebonded, so that the defect left the site at which it was made, or spread into the glass. A level to a charge that stayed includes that rearrangement, which needn't be undone when the carrier returns. With the passivant: In HSE06 these atoms have left their sites in the clean stack, by up to 1.6 Å: in charge +1, O124. The energies and levels of such a charge include that rearrangement.", "HSE06": 4.44, "HISS": 4.49, "r²SCAN": 4.89}, {"member": "H", "note": "At mid-gap HSE06 has the charge +2 when bare, and +1 with the passivant. In HSE06's charge +3 the passivant has left the vacancy's neighbours, and bonds only to O227. The vacancy has itself moved or spread, so that charge's energies and levels include a rearrangement, which the bare defect's may lack. In HSE06's charge +1 the passivant has left the vacancy's neighbours, and bonds only to O200. The vacancy has itself moved or spread, so that charge's energies and levels include a rearrangement, which the bare defect's may lack. Bare: In HSE06's charge +2 and +1 every held start rebonded, so that the defect left the site at which it was made, or spread into the glass. A level to a charge that stayed includes that rearrangement, which needn't be undone when the carrier returns. With the passivant: In r²SCAN charge +3 lies 1.62 eV lower, by its relaxation alone, once the defect has moved to a site nearby, which isn't counted here. With the passivant: In HSE06 these atoms have left their sites in the clean stack, by up to 2.2 Å: in charge +3, O124 and O227; in charge +1, O227 and O258. The energies and levels of such a charge include that rearrangement.", "HSE06": 1.94, "HISS": 2.05, "r²SCAN": 2.29}], "agreement": {"margin": 0.05, "all methods": {"on_each_member's_sign": {"agree": 2, "disagree": 0}, "on_each_pair's_order": {"agree": 1, "disagree": 0}}, "HISS against HSE06": {"on_each_member's_sign": {"agree": 2, "disagree": 0}, "on_each_pair's_order": {"agree": 1, "disagree": 0}, "mean_difference": 0.08, "mean_absolute_difference_as_percent_of_the_mean_size": 2.5, "mean_absolute_difference_in_changes_between_members_as_percent_of_their_mean_size": 2.4}, "r²SCAN against HSE06": {"on_each_member's_sign": {"agree": 2, "disagree": 0}, "on_each_pair's_order": {"agree": 1, "disagree": 0}, "mean_difference": 0.4, "mean_absolute_difference_as_percent_of_the_mean_size": 12.5, "mean_absolute_difference_in_changes_between_members_as_percent_of_their_mean_size": 4.0}}}, {"quantity": "the energy that passivation takes up, in eV, with atoms exchanged with their elements and the Fermi level at mid-gap in orthorhombic Hf₀.₅Zr₀.₅O₂", "methods_and_checks": ["Plane-wave PAW DFT, with waves that fade out about a cutoff of 510 eV and end at 561, the one k-point (¼, ¼, ¼) and 0.01 eV of Gaussian smearing. The meta-GGA r²SCAN and the screened hybrid HSE06 each relaxed all the atoms, at a fixed lattice. The learned potential PET-MAD proposed the forms. Each defect is in its lowest held charge, and a group such as OH is whole unless a note says otherwise. A layer's band edges are calculated apart, in the same functional on a k-mesh, and lined up by the potential at its inner atoms. They are the bulk material's, and lack a thin layer's confinement, though a monolayer's are those of the lone sheet. A crystal's have r²SCAN's shift from spin–orbit coupling, which nothing else has, and a glass's lie in the tails of its bands. Against 10 measured activation energies of H₂'s reaction with dangling bonds and of the H's loss, with zero-point terms, HSE06 was 0.35 eV off on average (16% of their size). That missed our marks, but beat predicting no change between like cases. The others' mean misses were: HISS 0.36 eV (17%), r²SCAN 0.39 eV (18%). At the Si and Ge of a channel, its barriers counted from H₂ in the gas were on average 0.33 eV too low (21%), and its energies to free an H atom 0.48 eV too high (18%). Some of the measured barriers count from H₂ dissolved in the oxide, which could move that first error by 0.1 eV (6%) either way. Those are all in Si, SiGe, SiC or SiO₂, and no other material's, passivant's or step's energy was checked. r²SCAN's anharmonic X–H stretches were on average 2.6% from 12 measured ones, some of them on free surfaces. That failed our check, as it did no better between like cases than predicting no change. Against 10 measured levels of dangling bonds at Si and SiC under SiO₂, HSE06 was 0.58 eV off on average (28% of the gap). That failed our check, as it did no better between like cases than predicting no change. On Si its +1/0 levels were on average 0.31 eV too low (28%), and its 0/−1 levels 0.13 eV too high (12%). On SiC those of a C adatom over a second-layer C, which may not be the measured centre, were 2.01 eV too high (62%). Against 46 measured levels of main-group defects in bulk crystals, placed in the middle of such stacks' channels, HSE06 gave a value for 43, and was 0.13 eV off on average (7% of the gap). That missed our marks, but beat predicting no change between like cases. Against 24 measured levels of transition metals placed likewise, HSE06 was 0.18 eV off on average (13% of the gap). That passed our check. Against 9 measured levels in insulators, which are less surely assigned, HSE06 gave a value for 7, and was 0.54 eV off on average (8% of the insulator's calculated gap), mostly too low. That missed our marks, but beat predicting no change between like cases. Against 36 measured valence offsets at insulators, HSE06 was 0.73 eV off on average (36% of their size), mostly too low. That missed our marks, but beat predicting no change between like cases. HSE06's isotropic hyperfine couplings were a median of 22% from 9 measured ones. That missed our marks, but beat predicting no change between like cases."], "members": [{"member": "F", "note": "At mid-gap HSE06 has the charge +2 when bare, and +1 with the passivant. In HSE06's charge +1 the passivated vacancy has moved or spread, by the test that the bare one has. Such a charge's energies and levels include that rearrangement. Bare: In HSE06's charge +2 and +1 every held start rebonded, so that the defect left the site at which it was made, or spread into the glass. A level to a charge that stayed includes that rearrangement, which needn't be undone when the carrier returns. With the passivant: In HSE06 these atoms have left their sites in the clean stack, by up to 1.6 Å: in charge +1, O124. The energies and levels of such a charge include that rearrangement.", "HSE06": -3.67, "HISS": -3.84, "r²SCAN": -4.04}, {"member": "H", "note": "At mid-gap HSE06 has the charge +2 when bare, and +1 with the passivant. In HSE06's charge +3 the passivant has left the vacancy's neighbours, and bonds only to O227. The vacancy has itself moved or spread, so that charge's energies and levels include a rearrangement, which the bare defect's may lack. In HSE06's charge +1 the passivant has left the vacancy's neighbours, and bonds only to O200. The vacancy has itself moved or spread, so that charge's energies and levels include a rearrangement, which the bare defect's may lack. Bare: In HSE06's charge +2 and +1 every held start rebonded, so that the defect left the site at which it was made, or spread into the glass. A level to a charge that stayed includes that rearrangement, which needn't be undone when the carrier returns. With the passivant: In r²SCAN charge +3 lies 1.62 eV lower, by its relaxation alone, once the defect has moved to a site nearby, which isn't counted here. With the passivant: In HSE06 these atoms have left their sites in the clean stack, by up to 2.2 Å: in charge +3, O124 and O227; in charge +1, O227 and O258. The energies and levels of such a charge include that rearrangement.", "HSE06": 0.33, "HISS": 0.21, "r²SCAN": 0.04}], "agreement": {"margin": 0.05, "all methods": {"on_each_member's_sign": {"agree": 1, "disagree": 0, "too_close_to_tell": 1}, "on_each_pair's_order": {"agree": 1, "disagree": 0}}, "HISS against HSE06": {"on_each_member's_sign": {"agree": 2, "disagree": 0}, "on_each_pair's_order": {"agree": 1, "disagree": 0}, "mean_difference": -0.145, "mean_absolute_difference_as_percent_of_the_mean_size": 7.2, "mean_absolute_difference_in_changes_between_members_as_percent_of_their_mean_size": 1.2}, "r²SCAN against HSE06": {"on_each_member's_sign": {"agree": 1, "disagree": 0, "too_close_to_tell": 1}, "on_each_pair's_order": {"agree": 1, "disagree": 0}, "mean_difference": -0.33, "mean_absolute_difference_as_percent_of_the_mean_size": 16.5, "mean_absolute_difference_in_changes_between_members_as_percent_of_their_mean_size": 2.0}}}]}